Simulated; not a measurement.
{"formula": "Pd5CuAu6", "space_group": "Cmmm", "property": "Bader charges", "method": {"name": "r²SCAN, with Bader's analysis of the density", "program": "our DFT code", "known_error": "In our tests on over 100 crystals, our DFT code's and VASP's mean charges of an element differed by 0.01 e in the median, and by about 0.3 e at most, in perchlorates, where our DFT code's match a calculation with all the electrons."}, "notes": ["A Bader charge is not an oxidation state: in a salt it's usually smaller, and in an alloy it also counts how the atoms share the space.", "Our own script averages the atoms' charges, and gives any maximum of the density on a bond between two like atoms of a non-metal or metalloid to those atoms.", "Electrons between the atoms, as in an electride, count as an atom's unless the density has a maximum there.", "The values leave out spin–orbit coupling."], "structure": {"cell": {"a": 4.495, "b": 13.486, "c": 6.346}, "sites": [["Pd", "2a", 0, 0, 0], ["Pd", "4i", 0, 0.3326, 0], ["Pd", "4j", 0, 0.3301, 0.5], ["Cu", "2d", 0, 0, 0.5], ["Au", "4l", 0, 0.5, 0.2602], ["Au", "8n", 0, 0.1623, 0.2537]], "relaxed_in": "r²SCAN", "starting_structure": "a calculated one from the Alexandria database"}, "values": {"mean_charges_e": {"Pd": 0.09, "Cu": 0.45, "Au": -0.15}, "mean_basin_volumes_Å3": {"Pd": 15.0, "Cu": 11.1, "Au": 17.7}}, "ground_state": {"method": "r²SCAN", "program": "our DFT code", "energy_above_hull_meV_per_atom": 26, "magnetic_order": "none"}, "notes_on_the_results": {"notes": ["The remaining notes are on the crystal's structure and ground state.", "Another structure of this formula, one from Alexandria in space group Immm, lies 9 meV per atom below the crystal."]}, "run_times": {"this_property": ["Our DFT code, r²SCAN single point with Bader charges (12 atoms, 480 k-points): 49 s on 16 vCPUs (Intel Xeon)."]}}